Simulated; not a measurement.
{"material": "amorphous Ti₀.₅Y₀.₅O₁.₂₇N₀.₃₂ on 4H-SiC", "family": "amorphous insulators on GaN and silicon carbide", "design": {"channel": "4H-SiC", "host": "Y", "guest": "Ti", "share": 0.5, "nitrogen": 0.2}, "what": "one cell of amorphous Ti₀.₅Y₀.₅O₁.₂₇N₀.₃₂", "formula": "Ti20Y20N12O52", "method": "Quenched from the melt with the learned potential PET-MAD, which also gave the vibrations, and relaxed with its cell in r²SCAN (our DFT code). The gap with vibrations is from one snapshot, so its difference from the gap at rest is noisy. A gap is at Γ. It passes over one filled level for every 20 anions, and up to as many empty ones that are spread over fewer than ten atoms. The optical permittivity is from r²SCAN in VASP.", "check_against_measurements": {"summary": "Barriers for holes were compared with 18 photoemission values from three groups, mostly of simple oxides on GaN. A change of insulator within one group's values was 0.63 eV off, against 1.03 eV for predicting no change, but among the metal oxides alone it was hardly better than predicting no change. Barriers for electrons failed the same check (1.6 eV off, no better than no change), and oxynitrides, the interface's own dipole and the other properties are unchecked.", "properties": {"barrier for holes": {"bar": "missed, with an error in a change of 0.63 eV, where 0.5 was allowed and predicting no change gives 1.03", "least_change_taken_as_resolved": "0.65 eV"}}, "failed": {"barrier for electrons": "an error in a change of 1.63 eV, against a bar of 0.50 and 1.60 for predicting no change"}}, "known_limit": "Against 12 measured cases on GaN and SiC, ten of this method's conduction edges were within about 0.8 eV, as often high as low. MgO's was about 3 eV too low, and that of an oxide of Al and Ti 1.5 eV too high. So a change in the barrier for electrons between insulators was no better than predicting none.", "caveats": ["By our own rule, a cell is partly crystallised if its cations' strongest Bragg peak is over half a perfect crystal's. Glassy ones have 0.15 to 0.4 of it, and some lie between.", "The hybrid's gaps of these glasses can miss those of real films by about 2 eV either way. Silica's is 9.9 eV against a measured 8.9 (Afanas'ev and Stesmans, 2000), and MgO's barriers on GaN are 2.3 eV for holes and 0.1 for electrons, against a measured 1.2 and 2.8 (Supardan and colleagues, 2019)."], "quench_ps": 13.8, "partly_crystallised": false, "density_g_cm3": 4.39, "optical_permittivity_zz": 4.661, "gap_ev": {"r2scan": 3.08, "hse06": 4.111, "dielectric_dependent_pbe0": 4.563, "dielectric_dependent_pbe0_with_vibrations": 4.134}, "cations": {"Ti": {"anions_around": 5.1, "median_bond_angstrom": 1.926}, "Y": {"anions_around": 6.8, "median_bond_angstrom": 2.307}}, "largest_force_left_ev_angstrom": 0.064, "structure_from_learned_potential": {"lattice_angstrom": [[11.257, 0.0, 0.0], [0.0, 11.257, 0.0], [0.0, 0.0, 11.257]], "sites_fractional": [["O", 0.8539, 0.2781, 0.8173], ["Ti", 0.1749, 0.7081, 0.2973], ["Ti", 0.4526, 0.3874, 0.8577], ["Ti", 0.8646, 0.7025, 0.2205], ["O", 0.8315, 0.0386, 0.8712], ["O", 0.2613, 0.605, 0.7026], ["O", 0.3709, 0.9639, 0.0572], ["Ti", 0.1291, 0.5006, 0.6547], ["Ti", 0.5155, 0.2825, 0.5924], ["Y", 0.2101, 0.7838, 0.7851], ["O", 0.6345, 0.7804, 0.9577], ["N", 0.072, 0.4084, 0.7865], ["Ti", 0.1522, 0.0718, 0.8186], ["Y", 0.8908, 0.7356, 0.5646], ["O", 0.4237, 0.3962, 0.6841], ["O", 0.9539, 0.9035, 0.4837], ["O", 0.9277, 0.3829, 0.3379], ["O", 0.2989, 0.6079, 0.2589], ["Ti", 0.4129, 0.0759, 0.4109], ["O", 0.5878, 0.7214, 0.3925], ["Y", 0.3018, 0.6317, 0.0531], ["Ti", 0.6154, 0.7613, 0.2328], ["O", 0.1339, 0.6945, 0.9494], ["O", 0.2299, 0.8056, 0.1632], ["N", 0.6632, 0.3146, 0.6364], ["Y", 0.0669, 0.8576, 0.0541], ["O", 0.337, 0.2704, 0.8604], ["Y", 0.7695, 0.9172, 0.0099], ["O", 0.576, 0.4067, 0.1557], ["Ti", 0.0534, 0.4247, 0.209], ["N", 0.0799, 0.1075, 0.6745], ["O", 0.0165, 0.7863, 0.2471], ["Y", 0.8987, 0.179, 0.0126], ["N", 0.1912, 0.4204, 0.5243], ["O", 0.5528, 0.9932, 0.9148], ["N", 0.6446, 0.4323, 0.4019], ["O", 0.0701, 0.1913, 0.8966], ["Ti", 0.4877, 0.8527, 0.9732], ["O", 0.0759, 0.1037, 0.3476], ["O", 0.4749, 0.7812, 0.1359], ["N", 0.1795, 0.3266, 0.2972], ["Y", 0.9268, 0.9742, 0.3057], ["Y", 0.9067, 0.9715, 0.7049], ["O", 0.2998, 0.8828, 0.6375], ["Y", 0.6694, 0.6888, 0.7882], ["O", 0.2921, 0.0513, 0.2763], ["Ti", 0.6409, 0.2712, 0.0848], ["O", 0.7001, 0.2567, 0.2631], ["O", 0.2494, 0.1883, 0.0782], ["Ti", 0.5404, 0.3323, 0.3088], ["O", 0.036, 0.2713, 0.1312], ["N", 0.748, 0.8596, 0.2197], ["Y", 0.7745, 0.229, 0.4795], ["N", 0.9824, 0.5579, 0.5951], ["O", 0.959, 0.0102, 0.1069], ["O", 0.3111, 0.0369, 0.8138], ["O", 0.5092, 0.1808, 0.1546], ["O", 0.4004, 0.3997, 0.3514], ["O", 0.7176, 0.5946, 0.6038], ["Ti", 0.6222, 0.5752, 0.4725], ["O", 0.4849, 0.9372, 0.3088], ["O", 0.9221, 0.5477, 0.1514], ["O", 0.2435, 0.7994, 0.4129], ["O", 0.7852, 0.0965, 0.6289], ["O", 0.9453, 0.2999, 0.5854], ["Ti", 0.9685, 0.5176, 0.4291], ["Y", 0.6855, 0.1546, 0.7771], ["Y", 0.1407, 0.9331, 0.5273], ["Y", 0.419, 0.1338, 0.977], ["N", 0.2933, 0.11, 0.5295], ["O", 0.5298, 0.5376, 0.8116], ["Ti", 0.354, 0.9157, 0.204], ["Y", 0.8233, 0.4485, 0.6944], ["O", 0.4941, 0.7264, 0.6818], ["Ti", 0.4271, 0.5756, 0.6847], ["O", 0.7016, 0.6352, 0.1868], ["Ti", 0.2528, 0.4609, 0.373], ["O", 0.0903, 0.9341, 0.8711], ["O", 0.7944, 0.8153, 0.7101], ["O", 0.5657, 0.2784, 0.9254], ["Ti", 0.1624, 0.1845, 0.216], ["Y", 0.9657, 0.5865, 0.963], ["O", 0.7898, 0.3378, 0.0598], ["Ti", 0.3775, 0.0373, 0.6521], ["N", 0.5264, 0.1952, 0.4249], ["O", 0.1341, 0.4905, 0.0795], ["O", 0.9, 0.7598, 0.0328], ["O", 0.4992, 0.1515, 0.6941], ["O", 0.7878, 0.0728, 0.3758], ["O", 0.3536, 0.4709, 0.9583], ["Y", 0.7651, 0.4483, 0.2286], ["O", 0.0601, 0.8136, 0.6615], ["O", 0.8192, 0.5688, 0.8399], ["O", 0.4602, 0.5746, 0.5219], ["Y", 0.6438, 0.0643, 0.256], ["Y", 0.1902, 0.342, 0.961], ["Ti", 0.9985, 0.2612, 0.7461], ["N", 0.0985, 0.5562, 0.3309], ["N", 0.8579, 0.6327, 0.3763], ["O", 0.7215, 0.1057, 0.0767], ["Y", 0.4307, 0.7895, 0.5046], ["O", 0.4799, 0.9755, 0.5325], ["O", 0.3725, 0.7612, 0.9102], ["Y", 0.1201, 0.2331, 0.4933]]}, "structure_after_r2scan": {"lattice_angstrom": [[11.053, 0.073, -0.348], [0.073, 11.21, 0.201], [-0.348, 0.201, 11.42]], "sites_fractional": [["O", 0.8404, 0.29, 0.8176], ["Ti", 0.1826, 0.7039, 0.2903], ["Ti", 0.4236, 0.3783, 0.8425], ["Ti", 0.8747, 0.6975, 0.2408], ["O", 0.8172, 0.0501, 0.8913], ["O", 0.2537, 0.6168, 0.7071], ["O", 0.354, 0.9558, 0.0483], ["Ti", 0.1322, 0.5017, 0.6594], ["Ti", 0.4847, 0.2871, 0.5843], ["Y", 0.2136, 0.8072, 0.7818], ["O", 0.6317, 0.7627, 0.9546], ["N", 0.0625, 0.4026, 0.7776], ["Ti", 0.1699, 0.0989, 0.8105], ["Y", 0.8894, 0.7468, 0.5552], ["O", 0.3877, 0.3956, 0.6802], ["O", 0.9726, 0.8633, 0.4298], ["O", 0.9447, 0.3787, 0.3371], ["O", 0.3088, 0.5906, 0.2617], ["Ti", 0.4178, 0.0725, 0.41], ["O", 0.5933, 0.7096, 0.4038], ["Y", 0.296, 0.6171, 0.0503], ["Ti", 0.6252, 0.7512, 0.2465], ["O", 0.1385, 0.71, 0.9456], ["O", 0.2471, 0.7937, 0.1603], ["N", 0.6347, 0.3299, 0.6271], ["Y", 0.088, 0.8754, 0.0444], ["O", 0.2948, 0.2423, 0.8491], ["Y", 0.7515, 0.9162, 0.0134], ["O", 0.5162, 0.3996, 0.1653], ["Ti", 0.0611, 0.4282, 0.2072], ["N", 0.083, 0.125, 0.6712], ["O", 0.0284, 0.7766, 0.2168], ["Y", 0.8935, 0.1876, 0.0168], ["N", 0.1659, 0.4283, 0.5182], ["O", 0.5591, 0.9817, 0.9269], ["N", 0.6559, 0.4375, 0.3948], ["O", 0.055, 0.188, 0.8924], ["Ti", 0.4881, 0.8375, 0.9757], ["O", 0.0839, 0.095, 0.3647], ["O", 0.4902, 0.791, 0.1393], ["N", 0.1907, 0.3279, 0.2934], ["Y", 0.9332, 0.9881, 0.2839], ["Y", 0.914, 0.9677, 0.7437], ["O", 0.2981, 0.8781, 0.62], ["Y", 0.6737, 0.6959, 0.7829], ["O", 0.2982, 0.0483, 0.27], ["Ti", 0.6033, 0.2869, 0.0923], ["O", 0.6764, 0.2617, 0.2572], ["O", 0.2592, 0.1945, 0.0836], ["Ti", 0.5357, 0.3434, 0.3264], ["O", 0.036, 0.2887, 0.1185], ["N", 0.7581, 0.8457, 0.2337], ["Y", 0.7619, 0.2239, 0.4947], ["N", 0.9883, 0.5712, 0.5995], ["O", 0.0556, 0.0506, 0.1317], ["O", 0.3163, 0.0084, 0.8021], ["O", 0.5378, 0.1394, 0.1176], ["O", 0.4128, 0.381, 0.4275], ["O", 0.715, 0.6008, 0.6059], ["Ti", 0.6093, 0.5621, 0.485], ["O", 0.492, 0.9316, 0.3172], ["O", 0.9196, 0.5514, 0.1504], ["O", 0.2492, 0.7995, 0.402], ["O", 0.796, 0.1069, 0.6506], ["O", 0.9282, 0.3146, 0.5791], ["Ti", 0.9907, 0.5079, 0.4392], ["Y", 0.6798, 0.1711, 0.7772], ["Y", 0.1357, 0.9345, 0.5066], ["Y", 0.4153, 0.1166, 0.96], ["N", 0.3015, 0.1165, 0.5222], ["O", 0.5191, 0.522, 0.8116], ["Ti", 0.3623, 0.9115, 0.1989], ["Y", 0.8323, 0.4613, 0.6978], ["O", 0.4917, 0.7293, 0.6869], ["Ti", 0.4182, 0.5826, 0.6897], ["O", 0.7035, 0.6266, 0.1937], ["Ti", 0.2563, 0.4539, 0.3775], ["O", 0.0981, 0.9561, 0.8651], ["O", 0.7921, 0.8242, 0.7032], ["O", 0.5413, 0.2779, 0.9221], ["Ti", 0.1637, 0.1648, 0.2022], ["Y", 0.9654, 0.6158, 0.9715], ["O", 0.7582, 0.3311, 0.0627], ["Ti", 0.3807, 0.0302, 0.6445], ["N", 0.5372, 0.1851, 0.4181], ["O", 0.1322, 0.5, 0.0732], ["O", 0.9089, 0.8018, 0.9961], ["O", 0.4893, 0.1552, 0.6978], ["O", 0.8061, 0.0796, 0.3879], ["O", 0.3317, 0.4577, 0.9413], ["Y", 0.7738, 0.4419, 0.2331], ["O", 0.0472, 0.843, 0.6571], ["O", 0.8264, 0.5766, 0.8409], ["O", 0.4481, 0.5822, 0.5286], ["Y", 0.6543, 0.0597, 0.2675], ["Y", 0.17, 0.339, 0.9629], ["Ti", 0.9838, 0.2605, 0.7417], ["N", 0.1049, 0.5567, 0.3292], ["N", 0.8685, 0.6225, 0.383], ["O", 0.7988, 0.064, 0.1332], ["Y", 0.4339, 0.7905, 0.5013], ["O", 0.4889, 0.9739, 0.5388], ["O", 0.3731, 0.7453, 0.9124], ["Y", 0.1069, 0.2368, 0.4878]]}, "run_times": ["r²SCAN and HSE06 on the channel's crystal in our DFT code (8 atoms): 8 s on 16 vCPUs (Intel Xeon).", "melt, quench and vibrations of the glass with PET-MAD, 6 runs (104 atoms): 1,486 to 3,245 s each on 4 vCPUs (AMD EPYC).", "r²SCAN relaxation of the glass in our DFT code, 6 runs (104 atoms): 222 to 560 s each on 16 vCPUs (AMD EPYC).", "levels of the glass in our DFT code, once with HSE06 and twice with dielectric-dependent PBE0, 6 runs (104 atoms): 264 to 636 s each on 16 vCPUs (AMD EPYC, Intel Xeon).", "melt and quench of the insulator on the channel with PET-MAD, 10 runs (277 atoms): 1,412 to 1,787 s each on 16 vCPUs (AMD EPYC).", "r²SCAN relaxation of the stack in our DFT code, 10 runs (373 atoms): 237 to 452 s each on 16 vCPUs (AMD EPYC, Intel Xeon)."]}